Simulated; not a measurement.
{"formula": "Cu2AuPSe4", "space_group": "I-42m", "property": "surface energy and work function", "of": {"face": "(1 0 1)", "termination": "half a plane of Au, with Se at 0.73 Å beneath it as cut"}, "method": {"name": "r²SCAN on a slab", "program": "dft"}, "notes": ["The cut leaves half of one plane on each side, and a face that ends in a whole plane can have very different values.", "The cut breaks 5.8 Au–Se (2.61 Å) and 5.8 Cu–Se (2.40 Å) bonds per nm², for the two new faces together.", "The slab is bare and stoichiometric. A learned potential (PET-OMat) chose its cut and starting positions, from which r²SCAN relaxed it.", "The values leave out spin–orbit coupling.", "The remaining notes are on the crystal's structure and ground state.", "The ground state's two gaps alone don't show whether spin–orbit coupling has inverted the bands.", "r²SCAN puts Cu's and Ag's filled d levels too high, so such a compound's gap is typically 0.6 to 1.1 eV too narrow, and can close."], "caution": "Some of these results are doubtful; see the notes after them.", "structure": {"cell": {"a": 5.71, "c": 10.594}, "sites": [["Cu", "4d", 0, 0.5, 0.25], ["Au", "2a", 0, 0, 0], ["P", "2b", 0, 0, 0.5], ["Se", "8i", 0.2255, 0.2255, 0.3706]], "relaxed_in": "r²SCAN", "starting_structure": "a calculated one from the Alexandria database", "slab": {"atoms": 48, "thickness_A": 15.1, "surface_cell": {"a": 5.71, "b": 12.03, "gamma": 90.0}}}, "values": {"surface_energy_J_per_m2": null, "work_function_eV": null}, "ground_state": {"method": "r²SCAN", "program": "dft", "energy_above_hull_meV_per_atom": 58, "magnetic_order": "none"}, "notes_on_the_results": {"notes": ["More than 3.5 Å below the face, neighbouring atoms move 0.7 Å against each other as the slab relaxes, so it may no longer be a piece of this crystal. So its figures are unreliable, and none is given as a value."], "on_the_method": {"known_error": "None applies, since it gives no value."}}, "run_times": {"this_property": ["The learned potential PET-OMat, first guess at the structure, which DFT may not use (8 atoms): 6 s on 4 vCPUs (AMD EPYC).", "The learned potential PET-OMat, screening and relaxations of candidate slabs, 3 runs (at most 112 atoms): from 66 s (1 face) to 6.4 min (13 faces) on 16 vCPUs (AMD EPYC), summing to 8.7 min.", "r²SCAN relaxation in a fixed cell, 4 runs (cell with vacuum): from 34 s (24 atoms, 49 k-points, 5 steps) to 3.0 min (48 atoms, 21 k-points, 12 steps) on 16 vCPUs, summing to 6.7 min.", "r²SCAN single point, 5 runs: from 35 s (16 atoms, 650 k-points) to 2.2 min (24 atoms, 81 k-points, cell with vacuum) on 16 vCPUs, summing to 5.4 min.", "r²SCAN single point, 2 runs (8 atoms): 2.7 min (1,300 k-points) and 2.9 min (1,377 k-points) on 4 vCPUs (Intel Xeon).", "r²SCAN single point with band energies (24 atoms, 100 k-points, bands at 28 k-points, cell with vacuum): 45 s on 16 vCPUs (AMD EPYC).", "Together these used 6.1 vCPU-hours.", "These runs were for 4 cuts of its faces together."]}}